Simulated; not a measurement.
{"formula": "Y6Al2O", "space_group": "Fm-3m", "property": "relaxed structure and formation energy", "method": {"name": "r²SCAN", "program": "dft", "known_error": "On alloys and other crystals with few anions or none in our tests, it missed measured formation enthalpies by 0.05 eV per atom and volumes by 1.5% on average. Its competing phases and elements may have used any of our builds. Put on one zero, their energies agreed within 0.13 meV per atom in nine of ten, but about one magnetic run in fifty ended in another state."}, "notes": ["A learned potential took the relaxation's first steps, and DFT finished it. No distortion of lower symmetry was looked for, except any that an order of spins or orbitals brings, so the crystal may be unstable against one.", "The hull is built from a list of measured and predicted phases of these elements, in the same method. Most of those were relaxed by a learned potential and then loosely by DFT, which in a few left the potential's cell as it was.", "In our tests the cohesive energies of 22 transition metals missed by 0.4 eV per atom on average, and a compound carries its elements' errors in proportion.", "The states at the Fermi level are averaged over about 0.1 eV.", "The formation energy is relative to hcp Y (ferromagnetic in r²SCAN, unlike the real metal; the moments lower that metal by about 40 meV per Y atom), fcc Al and O₂ molecules.", "Our list of phases has no other structure of this formula, so none was compared."], "caution": "Some of these results are doubtful; see the notes after them.", "values": {"formation_energy_eV_per_atom": -0.864, "energy_above_hull_meV_per_atom": 77, "cohesive_energy_eV_per_atom": 4.72, "band_gap_eV": 0.0, "states_at_fermi_level_per_eV_per_atom": 0.67, "unenhanced_sommerfeld_coefficient_mJ_per_K2_per_mol_of_atoms": 1.57, "density_g_per_cm3": 4.57, "volume_Å3_per_atom": 24.34, "magnetic_order": "antiferromagnetic", "kind_of_order_is_decided_in_this_method": true, "net_moment_μB_per_formula_unit": 0.0, "dimensions_of_bonding": 3, "is_polar": false, "nearest_neighbours_Å": {"Y–O": 2.37, "Y–Al": 3.38}, "neighbours": {"Y": "1 O at 2.37 Å, 8 Y (4 at 3.35 and 4 at 3.42 Å) and 4 Al at 3.38 Å", "Al": "12 Y at 3.38 Å [cuboctahedron]", "O": "6 Y at 2.37 Å [OY₆ octahedron]"}, "lowest_mixture_of_other_formulas": [{"formula": "Y2Al", "space_group": "Pnma", "share_of_atoms": 0.667, "formation_energy_eV_per_atom": -0.336, "structure_is_from": "the Materials Project"}, {"formula": "Y2O3", "space_group": "Ia-3", "share_of_atoms": 0.185, "formation_energy_eV_per_atom": -3.871, "structure_is_from": "the Materials Project"}, {"formula": "Y", "share_of_atoms": 0.148}], "energy_above_that_mixture_meV_per_atom": 77}, "structure": {"cell": {"a": 9.569}, "sites": [["Y", "24e", 0.2476, 0, 0], ["Al", "8c", 0.25, 0.25, 0.25], ["O", "4a", 0, 0, 0]], "relaxed_in": "r²SCAN", "before_relaxation": {"source": "a calculated one from the Alexandria database", "space_group": "Fm-3m", "cell": {"a": 9.587}, "sites": [["Y", "24e", 0.2475, 0, 0], ["Al", "8c", 0.25, 0.25, 0.25], ["O", "4a", 0, 0, 0]]}}, "notes_on_the_results": {"notes": ["The relaxed crystal is itself among the listed phases, one from Alexandria.", "DFT often gives a metal weak moments that the real one lacks, so this one's may not be real.", "In its magnetic order, a distortion strains the crystal by up to 0.4%, which is averaged out in the structure that is given."]}, "run_times": {"relaxation_and_ground_state": ["The learned potential PET-MAD, first guess at the structure, which DFT may not use (9 atoms): 13 s on 4 vCPUs (AMD EPYC).", "r²SCAN single point, 10 runs: from 6 s (9 atoms, 4×4×4 k-mesh, spin-polarised) to 51 s (18 atoms, 256 k-points, spin-polarised) on 4 vCPUs (AMD EPYC), summing to 3.6 min.", "r²SCAN single point, 4 runs (18 atoms, 108 k-points, spin-polarised, light settings): 11 to 16 s each on 16 vCPUs, summing to 51 s.", "r²SCAN relaxation, 3 runs (spin-polarised): from 11 s (18 atoms, 108 k-points, 4 steps) to 15 s (9 atoms, 432 k-points, 5 steps) on 16 vCPUs (AMD EPYC), summing to 38 s.", "r²SCAN relaxation (9 atoms, 6×6×6 k-mesh, 4 steps): 9 s on 4 vCPUs (AMD EPYC).", "r²SCAN single point with band energies (18 atoms, 256 k-points, bands at 68 k-points, spin-polarised): 1.8 min on 4 vCPUs (AMD EPYC).", "Together these used 47 vCPU-minutes."]}}